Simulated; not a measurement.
{"formula": "Mg2AgSn2", "space_group": "Cmmm", "property": "plasma frequency and Fermi velocity", "method": {"name": "r²SCAN", "program": "The DFT code and BoltzTraP2 26.3.1", "known_error": "In our tests on 28 metals, its plasma frequencies missed the measured ones by 13% in the median and were mostly too high, most of all in the magnets Fe and FeSn, at 1.7 and 2.6 times the measured."}, "notes": ["BoltzTraP2 interpolated the bands from 2128 irreducible k-points. The sums over the Fermi surface are at 300 K, without spin–orbit coupling. The plasma frequency is Drude's, unscreened. All electrons are taken to have one mean free path λ, which isn't calculated. Correlations that make electrons heavier are left out.", "The remaining notes are on the crystal's structure and ground state.", "r²SCAN puts grey tin, the reference for Sn, about 0.1 eV per atom too far below white tin, the metal (against the real difference in Mehl et al., arXiv:2010.07168). So a metal's formation energy can be about 0.1 eV too high for each Sn atom, as our fit to measured intermetallics also finds, with a wide scatter. That changes its energy above the hull only where elemental Sn is a competing phase."], "values": {"plasma_frequency_eV": 7.65, "rms_fermi_velocity_1e5_m_per_s": 11.4, "resistivity_times_mean_free_path_1e-16_ohm_m2": 10.2, "lowest_plasma_frequency_eV": 6.76, "highest_plasma_frequency_eV": 8.07, "resistivity_times_mean_free_path_along_best_axis_1e-16_ohm_m2": 9.17, "resistivity_times_mean_free_path_along_worst_axis_1e-16_ohm_m2": 12.2}, "structure": {"cell": {"a": 3.307, "b": 21.023, "c": 3.21}, "sites": [["Mg", "4i", 0, 0.0808, 0], ["Ag", "2c", 0.5, 0, 0.5], ["Sn", "4j", 0, 0.3161, 0.5]], "relaxed_in": "r²SCAN", "starting_structure": "a calculated one from the Alexandria database"}, "ground_state": {"method": "r²SCAN", "program": "dft", "energy_above_hull_meV_per_atom": 95, "magnetic_order": "none"}, "notes_on_the_results": {"notes": ["The plasma frequency is 8.07 eV along a, 8.05 along c and 6.76 along b, with a root mean square of 7.65. On their own k-mesh, these sums have 0.39 states per eV and atom at the Fermi level.", "The resistivity times λ is 9.17 × 10⁻¹⁶ Ω m² along a, 9.65 along c and 12.2 along b, with a harmonic mean of 10.2."]}, "run_times": {"this_property": ["r²SCAN single point with band energies, 5 runs (5 atoms, 384 k-points): from 14 s (bands at 144 k-points) to 22 s (bands at 320 k-points) on 4 vCPUs (AMD EPYC), summing to 93 s.", "r²SCAN single point with band energies, 2 runs (5 atoms, 384 k-points): 8 s (bands at 836 k-points) and 16 s (bands at 2,128 k-points) on 16 vCPUs (AMD EPYC).", "BoltzTraP2, band interpolation and Boltzmann transport, 4 runs (5 atoms, 5 bands): from 15 s (144 irreducible k-points) to 47 s (2,128 irreducible k-points) on 4 vCPUs (AMD EPYC), summing to 94 s.", "Together these used 19 vCPU-minutes."]}}